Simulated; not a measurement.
{"fragment": "Cl", "formula": "Cl", "covered_by": "Si*, 12 in the cell, or 7.6 a nm²", "face": "IrSi(011)", "about": "Part of a network of reactions for the thermal atomic layer deposition of IrSi on itself. The slab was cut from the crystal at rev-vdW-DF2's lattice (a = 5.556, b = 3.295, c = 6.265 Å), and is 7.4 Å thick, with its lowest 50% of atoms held and Si outermost. In rev-vdW-DF2 it had the lowest surface energy, by only 1 to 3%, of 38 endings of 9 low-index faces that aren't polar, each in its smallest cell, at chemical potentials midway between those of the film's equilibria with its two neighbouring solids. In rev-vdW-DF2's tests of this slab with Cl, CO and an adatom, a finer k-mesh than the energies' moved an energy of adsorption by up to 0.03 eV (1.6%), and more held layers by 0.07 eV (4.1%), where the percentages are of those energies' mean size.", "method": "Plane-wave PAW DFT in our DFT code. rev-vdW-DF2 made the structures and vibrations, from starts that learned potentials proposed, and r²SCAN+rVV10, optB88-vdW and RPBE are single points on those structures. optB88-vdW is close kin to rev-vdW-DF2, so their agreement shows little. RPBE has no dispersion, so it binds large fragments too weakly, to the slab and to each other. A star marks what is adsorbed. Energies are electronic, with no zero-point energy unless they say so. PET-MAD ran with D3 dispersion. The slab is Ir48Si48, with its lowest 48 atoms held, in a cell of 1.57 nm² by 25 Å, with a dipole correction. Its k-mesh is 2×2 shifted for structures and 2×2 shifted for energies, which are extrapolated from a Gaussian smearing of 0.2 eV. Each energy had a search for lower electronic states. rev-vdW-DF2's also tested for a magnet, and the other methods have spin only where it found one. In a bond or a structure the slab's atoms are marked (s) and the layer's (l), and z is from the slab's highest atom under the layer alone. Atoms count as bonded within 1.22 times the sum of their covalent radii plus 0.1 Å, and hollows of different stacking aren't told apart. Wavenumbers are with the slab held still, so by the reduced mass the stretch of a bond to one of its atoms is too low, by up to about half where that atom is much the lighter. The layer is held still too, so the stretch of a heavy atom's bond to one of its light atoms can be several times too low. The layer serves as the surface. Its atoms stay near their places in the lowest arrangement found in which all touch the slab, and none of the slab's moves by over about 1.8 Å. Each energy is taken against that layer alone. Whatever the equation names is added to the whole layer. Whether such a layer would form, or last at a process's temperature, isn't tested here.", "the_layer_alone_in_rev-vdW-DF2": {"copies_by_their_bonds": {"Si to 2 Ir and 1 Si": 8, "Si to 2 Ir": 4}, "contacts_of_bonding_length_between_copies": {"Si–Si": 12}}, "known_errors": ["Against 9 binding energies of H, O and small molecules on Ru, Rh and Ir, derived from measurements, the mean absolute error was 0.33 eV (29% of the mean size) in rev-vdW-DF2, 0.49 (43%) in r²SCAN+rVV10, 0.33 (29%) in optB88-vdW and 0.29 (25%) in RPBE. In rev-vdW-DF2, all of them were too strong. RPBE's error is mostly that of NH₃ and two alkanes, which it binds too weakly or not at all. In rev-vdW-DF2, 7 differences between them of over 0.2 eV (0.61 on average) were 25% off, and 100% had the right sign. So rev-vdW-DF2 missed our pass mark (0.2 eV and 25%, with differences under 50% off and 85% right in sign). Trends between faces are barely tested. No measured case had a halogen, a precursor or a large ligand, or was on Mo or a compound.", "That check is of clean faces. Among spectators only two values were checked, water's binding among O on Ru and CO's barrier to burning among O on Rh (with 0.44 of a layer, against the measured 0.5), and the mean absolute error was 0.18 eV (20% of the mean size) in rev-vdW-DF2, 0.33 (37%) in r²SCAN+rVV10, 0.18 (21%) in optB88-vdW and 0.27 (30%) in RPBE. These are too few for a pass.", "A lower arrangement may exist. A fragment that is no step's reactant has seldom had such a start.", "Of 161 random states and tops on covered faces, a search twice as long from another seed found one lower by over 0.1 eV for 29 (18%), by 1.12 eV at most, and only a higher one for 25. It found one for 1 of the 2 that had none.", "In 14 random cases with no spin in the narrower cells, VASP's r²SCAN+rVV10 gave the saddles' heights over their two ends within 0.008 eV of this program's on average (1.0% of their mean size), and 0.04 eV at worst."], "search": "The learned potential PET-MAD relaxed 32 starts. Another learned potential relaxed the lowest again, with more starts. DFT relaxed 5 of the proposed structures.", "reaction": "Cl(g) → Cl*", "its_energy_eV": {"covered": {"rev-vdW-DF2": -3.64, "r²SCAN+rVV10": -3.8, "optB88-vdW": -3.65, "RPBE": -3.26, "range": "0.54 eV, 15% of their mean size (0.16 eV without RPBE)", "signs": "agree"}, "clean": {"rev-vdW-DF2": -3.65, "r²SCAN+rVV10": -3.8, "optB88-vdW": -3.61, "RPBE": -3.3}}, "rise_from_the_clean_face_eV": {"rev-vdW-DF2": 0.0, "r²SCAN+rVV10": 0.0, "optB88-vdW": -0.05, "RPBE": 0.03, "range": "0.08 eV, of values near zero (0.05 eV without RPBE)", "signs": "too near zero to tell"}, "in_rev-vdW-DF2": {"bonded": "Cl to 1 Si", "bonded_on_the_clean_face": "Cl to 1 Si", "bonds_to_the_slab_Å": {"Cl1–Si(l)": [2.09]}, "bader_charge_e": -0.74, "work_function_eV": {"the_layer_alone": 4.72, "with_it": 4.76}, "structure_Å": "Cl1 0.00 0.00 2.80; Si(l) -0.25 -1.01 0.99"}, "notes_on_the_results": {"doubts": ["Cl* moves an atom of the slab or the layer by 0.82 Å, so it doesn't simply lie on the face as that was cut."]}, "run_times": ["a search for a fragment's layers with the learned potential PET-MAD (132 atoms): 5,184 s on 16 vCPUs (AMD EPYC).", "anneals by molecular dynamics, and relaxations with a learned potential, and not DFT (108 atoms): 85 s on one shared H100.", "relaxations with a learned potential, and not DFT, 2 runs (108 to 109 atoms): 2 to 4 s each on one shared H100.", "rev-vdW-DF2 relaxation of a slab in our DFT code, 10 runs (108 to 109 atoms): 92 to 239 s each on 16 vCPUs (AMD EPYC, Intel Xeon).", "rev-vdW-DF2 single point on a slab in our DFT code, with a search for lower electronic states, 4 runs (108 to 109 atoms): 108 to 373 s each on 16 vCPUs (AMD EPYC, Intel Xeon).", "a search for a fragment's poses with the learned potential PET-MAD (109 atoms): 81 s on 16 vCPUs (AMD EPYC).", "r²SCAN+rVV10 single point on a slab in our DFT code, with a search for lower electronic states, 2 runs (108 to 109 atoms): 137 to 225 s each on 16 vCPUs (AMD EPYC, Intel Xeon).", "optB88-vdW single point on a slab in our DFT code, with a search for lower electronic states, 2 runs (108 to 109 atoms): 44 to 61 s each on 16 vCPUs (AMD EPYC, Intel Xeon).", "RPBE single point on a slab in our DFT code, with a search for lower electronic states, 2 runs (108 to 109 atoms): 56 to 87 s each on 16 vCPUs (AMD EPYC, Intel Xeon).", "rev-vdW-DF2 force constants of an adsorbate by finite differences in our DFT code (109 atoms): 119 s on 16 vCPUs (AMD EPYC)."]}